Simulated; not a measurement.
{"material": "amorphous SiO₂/largely crystalline HfO₂ with an oxide layer of Th, at 10.9×10¹⁴ cations/cm²", "family": "thinner and thicker dipole layers between amorphous silica and largely crystalline hafnia", "design": {"dopant": "Th", "codopant": null, "share": 50, "cations": 12}, "added_cations_1e14_per_cm2": {"Th": 10.88}, "method": "Learned potentials made this structure. NEP89 quenched the two films, and PET-MAD relaxed them, and then, with every mass set to 25 u, melted the middle of the stack at 5000 K, held it at 3200 K for 4.5 ps, cooled it to 1400 K in 9 ps and then to 100 K, and relaxed it. r²SCAN at 500 eV (PAW, Γ point, dipole correction) then relaxed it for up to 12 steps, towards 0.12 eV/Å. Atoms tagged 0 stayed where the potentials put them, and those tagged 2 moved as one body. The undoped stacks' and crystalline oxides' values were calculated beforehand in the DFT code, with the same PAW files. A threshold shift is the vacuum step of a blank, which is the same stack with a layer of HfO₂, less this stack's. The blank's layer has as many cations as this one. What HSE06 adds to the blank is taken from a blank with eight. No cell was tested for whether bonds still join the silica to the hafnia.", "check_against_measurements": "At this dose the method failed its check. With La, Al and Y, mean shifts from the blank were 0.37 V off, where predicting no shift gives 0.29, though the three came out in the measured order. From the stack with no layer, which wasn't the check's zero, they were 0.20 V off. The measured values were interpolated or scaled from other doses, and the other elements and quantities are unchecked at this one. No measured shift was compared for Th.", "limits": "There is no silicon channel, gate metal or fixed charge, and the layer was put at the interface by hand. The potentials have no explicit long-range electrostatics. PET-MAD's energies favour large dipoles more than r²SCAN's do, so it probably exaggerates differences between layers. The slab's free faces can set its gap. The melt's height is fixed by an assumed volume for each oxide, which the added thickness mostly repeats.", "note": "This is one small glass. Its step scatters from glass to glass by 0.6 to 1.2 V, depending on the layer, so only the mean of many is a prediction. A state's shares are as the DFT code divides it among the atoms, and another division would give other shares.", "zero_of_the_shifts": "The blank only adds HfO₂ to HfO₂, which should shift nothing, yet its vacuum step lies 0.41 ± 0.05 V from that of the stack with no layer, for an unknown cause. So the zero of these shifts is unsure by about that much, and those from the blank were mostly more negative than the measured ones.", "threshold_shift_of_all_cells_V": {"mean": -0.515, "standard_error": 0.069, "cells": 127, "mean_from_the_stack_with_no_layer": -0.105}, "r2SCAN": {"vacuum_step_hafnia_less_silica_eV": -0.828, "slab_gap_eV": 4.233, "highest_filled_state_shares": {"Si": 0.0, "O": 0.89, "Hf": 0.01, "Th": 0.1}, "lowest_empty_state_shares": {"Si": 0.01, "O": 0.44, "Hf": 0.46, "Th": 0.08}, "threshold_shift_V": -1.317, "largest_force_left_eV_per_angstrom": 0.09, "dopants": {"Th": {"effective_coordination_number": 6.12, "oxygen_bond_angstrom": 2.366, "share_of_its_oxygens_on_Si": 0.27, "share_of_its_oxygens_on_Hf": 0.57}}, "Si_O_Si_bridges": 43, "oxygens_on_one_Si": 10, "O_O_bonds": 0}, "structure_from_the_learned_potentials": {"cell_angstrom": [10.5, 10.5, 31.0], "elements": "Si O O Si O O Si O O O O O O O O O O O Si Si O Si O O O O Si Si O O Si O O Si Si O Si O Si Si O O O O Si Si O O O O O O O Si Si O O O Si Si Si O O Si O O O Si O O O Si O Hf Hf O Hf O O O Hf O O Hf O O O O O O Hf Hf Hf O O O O Hf O Hf Hf O O Hf Hf O O Hf O Hf Hf O Hf O Hf O Hf O O O O O Hf O O Hf O O O Hf O O O O O O O O O O O Hf O Hf O O Th O Th O Th O Th O O O O O Th Th O O Th O Th O O O O O O Th O O Th Th O Th O O", "tags": "110110010111001001101111011001000100010100000111100100100011011010001010111222122112212221121211222211121221122221121111221122121121211221221112111111111111111111111111111111111111", "positions_angstrom": [[4.082, 9.988, 11.428], [3.607, 6.803, 9.601], [6.627, 9.704, 5.319], [10.005, 0.759, 11.33], [1.724, 0.495, 15.766], [6.718, 4.893, 7.513], [4.509, 2.993, 8.226], [5.901, 2.878, 9.03], [7.6, 8.615, 7.611], [5.275, 7.298, 14.582], [5.844, 6.061, 11.815], [7.332, 9.538, 10.104], [5.556, 5.339, 5.176], [1.045, 4.351, 5.837], [4.177, 9.918, 9.819], [8.348, 3.036, 8.176], [1.243, 9.675, 5.45], [7.339, 4.585, 10.172], [9.466, 4.725, 11.72], [0.204, 8.68, 6.226], [3.564, 8.457, 11.751], [7.253, 9.949, 11.658], [2.749, 3.855, 13.08], [8.53, 6.099, 11.763], [4.457, 6.346, 7.295], [8.377, 0.657, 11.779], [2.77, 7.364, 10.847], [7.862, 9.688, 6.396], [9.864, 2.401, 6.139], [9.911, 4.447, 10.16], [4.021, 10.445, 8.336], [7.293, 3.114, 5.728], [2.915, 6.08, 5.203], [0.484, 3.292, 9.737], [3.371, 5.82, 8.358], [4.822, 3.277, 6.647], [7.117, 3.914, 8.757], [10.333, 1.92, 10.264], [1.555, 5.878, 6.092], [7.109, 6.014, 10.885], [3.652, 4.265, 8.776], [3.831, 10.454, 5.215], [1.917, 5.953, 7.673], [3.85, 1.557, 8.425], [6.113, 4.17, 6.174], [1.862, 4.654, 12.004], [6.892, 7.052, 9.671], [7.859, 3.538, 15.942], [7.573, 8.908, 12.853], [1.891, 1.73, 6.068], [5.171, 9.845, 7.354], [1.763, 3.728, 10.665], [8.015, 0.734, 6.884], [0.844, 2.901, 6.573], [7.299, 5.095, 15.907], [9.223, 9.119, 5.718], [2.683, 10.059, 7.5], [0.941, 3.118, 8.186], [0.164, 8.688, 9.456], [7.776, 8.286, 9.171], [2.395, 0.167, 6.013], [1.379, 7.892, 10.186], [0.186, 1.068, 12.77], [8.362, 2.306, 6.705], [10.426, 9.95, 10.458], [4.749, 7.971, 5.296], [0.517, 7.113, 5.835], [4.431, 6.442, 5.681], [9.292, 7.84, 9.535], [0.293, 8.938, 7.834], [8.822, 3.52, 12.567], [5.069, 9.499, 5.755], [7.439, 8.478, 15.818], [0.583, 1.898, 21.483], [4.884, 7.271, 20.12], [3.683, 9.038, 24.005], [4.8, 7.29, 24.294], [6.165, 0.287, 25.766], [4.594, 0.184, 22.182], [3.681, 5.543, 24.005], [4.798, 0.289, 24.291], [3.287, 5.644, 15.094], [2.375, 6.752, 17.165], [7.464, 9.032, 25.394], [3.683, 2.041, 24.003], [1.386, 8.697, 20.821], [8.933, 5.536, 24.005], [6.209, 2.033, 23.807], [8.608, 0.283, 25.816], [5.73, 3.246, 14.073], [8.513, 10.147, 16.628], [2.215, 9.037, 25.398], [5.937, 4.212, 20.35], [3.359, 3.79, 25.817], [9.783, 9.499, 15.075], [9.273, 1.485, 16.866], [8.608, 3.781, 25.815], [4.797, 3.791, 24.291], [8.612, 7.284, 25.822], [7.46, 2.032, 25.392], [0.365, 9.628, 19.489], [6.536, 8.455, 20.696], [2.17, 0.672, 21.901], [2.212, 2.039, 25.393], [9.572, 5.451, 21.4], [0.916, 3.789, 25.767], [8.934, 9.032, 24.005], [2.948, 9.271, 21.843], [6.57, 6.102, 20.01], [10.052, 7.284, 24.297], [10.048, 3.784, 24.292], [0.963, 9.028, 23.814], [7.463, 5.533, 25.394], [0.43, 3.081, 14.777], [8.125, 9.021, 21.854], [3.364, 7.291, 25.824], [3.8, 2.031, 21.677], [4.03, 5.389, 20.154], [7.334, 0.296, 21.505], [9.08, 8.844, 20.15], [6.211, 9.03, 23.81], [6.171, 7.284, 25.768], [7.942, 2.193, 21.864], [5.336, 7.452, 18.126], [6.166, 3.787, 25.766], [2.212, 5.539, 25.397], [3.139, 2.949, 16.083], [0.959, 2.033, 23.809], [9.806, 0.445, 22.193], [4.266, 6.929, 16.433], [6.21, 5.534, 23.809], [5.983, 2.21, 20.921], [0.96, 5.533, 23.812], [2.146, 3.301, 21.575], [4.558, 3.911, 22.176], [3.358, 0.29, 25.816], [8.932, 2.032, 24.002], [0.781, 3.571, 17.739], [0.921, 7.284, 25.772], [0.917, 0.289, 25.767], [9.045, 2.275, 20.203], [2.787, 5.276, 21.783], [9.947, 3.544, 22.219], [10.048, 0.283, 24.292], [7.281, 9.861, 18.225], [7.542, 5.696, 14.429], [5.702, 0.197, 19.682], [4.731, 0.913, 17.566], [4.944, 5.195, 13.613], [5.638, 10.217, 12.015], [5.51, 2.433, 16.102], [3.828, 7.268, 22.042], [2.404, 1.493, 17.822], [0.37, 5.113, 12.487], [6.673, 3.487, 18.6], [3.704, 8.771, 15.88], [4.427, 0.871, 14.687], [5.685, 5.093, 16.182], [5.6, 9.491, 14.626], [2.379, 1.672, 13.998], [2.637, 6.083, 11.842], [3.699, 1.731, 19.744], [8.843, 7.555, 14.277], [7.57, 4.193, 21.533], [8.983, 3.4, 18.233], [3.134, 0.529, 12.136], [0.757, 1.098, 19.604], [0.196, 6.77, 15.275], [1.024, 5.714, 21.112], [7.185, 0.684, 15.299], [9.239, 7.248, 22.236], [7.855, 7.458, 18.65], [8.211, 5.831, 17.017], [1.876, 9.74, 18.145], [1.449, 4.848, 16.021], [1.341, 8.728, 16.226], [9.175, 5.545, 19.487], [9.05, 2.146, 14.296], [9.887, 8.892, 17.716], [4.015, 9.146, 20.11]]}, "structure_after_r2SCAN": {"cell_angstrom": [10.5, 10.5, 31.0], "elements": "Si O O Si O O Si O O O O O O O O O O O Si Si O Si O O O O Si Si O O Si O O Si Si O Si O Si Si O O O O Si Si O O O O O O O Si Si O O O Si Si Si O O Si O O O Si O O O Si O Hf Hf O Hf O O O Hf O O Hf O O O O O O Hf Hf Hf O O O O Hf O Hf Hf O O Hf Hf O O Hf O Hf Hf O Hf O Hf O Hf O O O O O Hf O O Hf O O O Hf O O O O O O O O O O O Hf O Hf O O Th O Th O Th O Th O O O O O Th Th O O Th O Th O O O O O O Th O O Th Th O Th O O", "tags": "110110010111001001101111011001000100010100000111100100100011011010001010111222122112212221121211222211121221122221121111221122121121211221221112111111111111111111111111111111111111", "positions_angstrom": [[4.042, 9.988, 11.374], [3.589, 6.794, 9.608], [6.627, 9.704, 5.319], [9.932, 0.729, 11.281], [1.519, 0.346, 15.593], [6.718, 4.893, 7.513], [4.509, 2.993, 8.226], [5.908, 2.864, 9.006], [7.6, 8.615, 7.611], [5.136, 7.123, 14.502], [5.74, 6.066, 11.755], [7.311, 9.524, 10.061], [5.556, 5.339, 5.176], [1.045, 4.351, 5.837], [4.178, 9.838, 9.777], [8.348, 3.036, 8.176], [1.243, 9.675, 5.45], [7.284, 4.57, 10.181], [9.374, 4.669, 11.678], [0.204, 8.68, 6.226], [3.524, 8.462, 11.76], [7.192, 9.896, 11.624], [2.623, 3.794, 13.025], [8.457, 6.067, 11.748], [4.457, 6.346, 7.295], [8.312, 0.609, 11.767], [2.747, 7.351, 10.853], [7.862, 9.688, 6.396], [9.864, 2.401, 6.139], [9.835, 4.437, 10.108], [4.021, 10.445, 8.336], [7.293, 3.114, 5.728], [2.915, 6.08, 5.203], [0.418, 3.283, 9.716], [3.371, 5.82, 8.358], [4.822, 3.277, 6.647], [7.117, 3.914, 8.757], [10.261, 1.906, 10.23], [1.555, 5.878, 6.092], [7.03, 6.009, 10.872], [3.652, 4.265, 8.776], [3.831, 10.454, 5.215], [1.917, 5.953, 7.673], [3.85, 1.557, 8.425], [6.113, 4.17, 6.174], [1.768, 4.643, 11.974], [6.868, 7.025, 9.632], [7.693, 3.344, 15.832], [7.467, 8.783, 12.751], [1.891, 1.73, 6.068], [5.171, 9.845, 7.354], [1.696, 3.744, 10.619], [8.015, 0.734, 6.884], [0.844, 2.901, 6.573], [7.154, 4.905, 15.774], [9.223, 9.119, 5.718], [2.683, 10.059, 7.5], [0.941, 3.118, 8.186], [0.142, 8.658, 9.448], [7.764, 8.257, 9.161], [2.395, 0.167, 6.013], [1.359, 7.886, 10.192], [0.13, 0.981, 12.713], [8.362, 2.306, 6.705], [10.367, 9.927, 10.417], [4.749, 7.971, 5.296], [0.517, 7.113, 5.835], [4.431, 6.442, 5.681], [9.28, 7.793, 9.512], [0.293, 8.938, 7.834], [8.748, 3.441, 12.487], [5.069, 9.499, 5.755], [7.264, 8.274, 15.752], [0.22, 1.608, 21.347], [4.63, 6.995, 19.96], [3.255, 8.74, 23.84], [4.372, 6.992, 24.129], [5.737, -0.011, 25.601], [4.231, -0.092, 22.028], [3.253, 5.245, 23.841], [4.37, -0.01, 24.126], [3.16, 5.468, 15.019], [2.19, 6.599, 17.066], [7.036, 8.734, 25.23], [3.255, 1.743, 23.839], [1.11, 8.382, 20.619], [8.505, 5.238, 23.841], [5.781, 1.735, 23.643], [8.18, -0.016, 25.652], [5.484, 3.08, 14.026], [8.323, 9.953, 16.497], [1.787, 8.739, 25.234], [5.602, 3.91, 20.117], [2.931, 3.492, 25.653], [9.594, 9.312, 14.92], [9.147, 1.283, 16.696], [8.18, 3.483, 25.65], [4.37, 3.493, 24.127], [8.185, 6.986, 25.658], [7.032, 1.734, 25.227], [0.105, 9.365, 19.317], [6.302, 8.119, 20.518], [1.801, 0.362, 21.731], [1.784, 1.741, 25.229], [9.246, 5.166, 21.252], [0.488, 3.491, 25.603], [8.506, 8.734, 23.84], [2.648, 8.974, 21.657], [6.244, 5.772, 19.696], [9.624, 6.986, 24.132], [9.62, 3.486, 24.127], [0.535, 8.729, 23.65], [7.035, 5.235, 25.23], [0.292, 2.978, 14.684], [7.871, 8.778, 21.648], [2.936, 6.993, 25.66], [3.432, 1.735, 21.505], [3.714, 5.113, 19.941], [6.995, 0.011, 21.275], [8.832, 8.553, 19.962], [5.783, 8.732, 23.646], [5.743, 6.986, 25.603], [7.552, 1.909, 21.686], [5.126, 7.352, 17.99], [5.738, 3.489, 25.601], [1.784, 5.241, 25.233], [2.935, 2.794, 16.048], [0.531, 1.734, 23.645], [9.43, 0.117, 22.034], [4.079, 6.774, 16.32], [5.782, 5.236, 23.645], [5.619, 1.925, 20.749], [0.533, 5.235, 23.647], [1.769, 3.006, 21.405], [4.177, 3.624, 21.998], [2.93, -0.008, 25.651], [8.504, 1.734, 23.837], [0.522, 3.38, 17.633], [0.493, 6.986, 25.608], [0.489, -0.009, 25.602], [8.717, 1.991, 20.067], [2.47, 4.982, 21.563], [9.562, 3.253, 22.069], [9.62, -0.015, 24.128], [7.096, 9.702, 18.09], [7.353, 5.465, 14.276], [5.395, -0.066, 19.45], [4.502, 0.69, 17.433], [4.828, 5.063, 13.532], [5.588, 10.231, 11.959], [5.318, 2.256, 16.066], [3.53, 6.963, 21.877], [2.052, 1.331, 17.689], [0.273, 5.09, 12.436], [6.38, 3.111, 18.396], [3.5, 8.596, 15.721], [4.234, 0.688, 14.598], [5.562, 4.961, 16.131], [5.405, 9.334, 14.547], [2.27, 1.583, 13.886], [2.566, 6.069, 11.837], [3.342, 1.48, 19.577], [8.67, 7.352, 14.189], [7.191, 3.911, 21.329], [8.773, 3.144, 18.123], [3.048, 0.558, 11.951], [0.408, 0.848, 19.449], [0.091, 6.631, 15.102], [0.692, 5.401, 20.932], [7.002, 0.512, 15.199], [8.919, 6.963, 22.069], [7.597, 7.226, 18.451], [8.145, 5.66, 16.801], [1.62, 9.575, 17.988], [1.29, 4.72, 15.932], [1.16, 8.579, 16.056], [8.856, 5.263, 19.347], [8.924, 1.997, 14.237], [9.672, 8.645, 17.54], [3.743, 8.857, 19.958]]}, "run_times": ["melt and quench of 2 cells with the learned potential PET-MAD, 64 runs (180 atoms): 2,198 to 5,347 s each on 4 vCPUs (AMD EPYC, Intel Xeon).", "r²SCAN relaxation, 127 runs (180 atoms): 214 to 1,680 s each on 16 vCPUs (AMD EPYC, Intel Xeon).", "HSE06 single point, 4 runs (180 atoms): 546 to 1,137 s each on 16 vCPUs (AMD EPYC, Intel Xeon)."]}